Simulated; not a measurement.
{"formula": "Ag4O2N2S", "space_group": "Pna2_1", "property": "band gap", "method": {"name": "HSE06, without phonons or spin–orbit coupling, but for the values that name the coupling", "program": "dft", "known_error": "In our tests on 80 compounds of Cu or Ag, HSE06 missed the measured gap by 0.35 eV on average, and was usually too narrow."}, "structure": {"cell": {"a": 10.325, "b": 5.86, "c": 8.95}, "sites": [["Ag", "4a", 0.0539, 0.2044, 0], ["Ag", "4a", 0.1028, 0.5928, 0.2146], ["Ag", "4a", 0.1382, 0.9277, 0.7358], ["Ag", "4a", 0.1912, 0.5251, 0.5566], ["O", "4a", 0.0828, 0.2554, 0.4511], ["O", "4a", 0.2361, 0.4965, 0.8987], ["N", "4a", 0.0391, 0.9116, 0.2974], ["N", "4a", 0.1822, 0.2481, 0.1917], ["S", "4a", 0.1443, 0.0965, 0.3393]], "relaxed_in": "r²SCAN", "starting_structure": "a measured one from the Crystallography Open Database"}, "values": {"band_gap_eV": 1.88, "gap_type": "direct", "valence_top_at": "Γ", "conduction_bottom_at": "Γ", "least_direct_gap_eV": 1.88, "band_gap_with_spin_orbit_eV": 1.88}, "ground_state": {"method": "r²SCAN", "program": "dft", "energy_above_hull_meV_per_atom": 397, "band_gap_eV": 1.01, "magnetic_order": "none"}, "notes_on_the_results": {"notes": ["Spin–orbit coupling doesn't change the gap in r²SCAN on this structure, and so is taken not to change HSE06's."]}, "run_times": {"this_property": ["HSE06 single point with band energies (36 atoms, 45 k-points, bands at 5 k-points): 70 s on 32 vCPUs (AMD EPYC).", "r²SCAN+SOC single point with band energies (36 atoms, 24 k-points, with a search for the band edges over many further k-points): 8.1 min on 16 vCPUs (AMD EPYC).", "Together these used 2.8 vCPU-hours.", "Of these, the runs added for a study of the band edges with spin–orbit coupling (methods run: r²SCAN+SOC) used 2.2 vCPU-hours.", "A calculation may also rest on runs that weren't added for it."]}}